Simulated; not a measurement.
{"formula": "RbYMo2O8", "space_group": "P-3m1", "property": "Bader charges", "method": {"name": "r²SCAN, with Bader's analysis of the density", "program": "our DFT code", "known_error": "In our tests on over 100 crystals, our DFT code's and VASP's mean charges of an element differed by 0.01 e in the median, and by about 0.3 e at most, in perchlorates, where our DFT code's match a calculation with all the electrons."}, "notes": ["Sites are numbered by element in the order of the structure's list, and are given only where an element's atoms differ by 0.05 e or more.", "A Bader charge is not an oxidation state: in a salt it's usually smaller, and in an alloy it also counts how the atoms share the space.", "Our own script averages the atoms' charges, and gives any maximum of the density on a bond between two like atoms of a non-metal or metalloid to those atoms.", "The remaining notes are on the crystal's structure and ground state.", "In a wide-gap oxide of Ti, V, Nb, Ta, Mo or W, the gap in r²SCAN is typically 0 to 15% below the measured edge of absorption, by our tests."], "values": {"mean_charges_e": {"Rb": 0.9, "Y": 2.34, "Mo": 2.74, "O": -1.09}, "charges_of_unlike_sites_e": {"O1": -0.95, "O2": -1.14}, "mean_basin_volumes_Å3": {"Rb": 26.7, "Y": 12.7, "Mo": 11.6, "O": 20.0}}, "structure": {"cell": {"a": 5.971, "c": 7.714}, "sites": [["Rb", "1a", 0, 0, 0], ["Y", "1b", 0, 0, 0.5], ["Mo", "2d", "1/3", "2/3", 0.2455], ["O", "2d", "1/3", "2/3", 0.0224], ["O", "6i", 0.1704, 0.8296, 0.3201]], "relaxed_in": "r²SCAN", "starting_structure": "a calculated one from the Alexandria database"}, "ground_state": {"method": "r²SCAN", "program": "our DFT code", "energy_above_hull_meV_per_atom": 28, "magnetic_order": "none"}, "notes_on_the_results": {"notes": ["The basins leave out 6% of the cell, where the density is under 0.001 electrons per bohr³.", "The remaining notes are on the crystal's structure and ground state.", "The crystal lies 28 meV per atom above another structure of this formula, one from the Materials Project in space group Pbcn."]}, "run_times": {"this_property": ["Our DFT code, r²SCAN single point with Bader charges (12 atoms, 240 k-points): 9 s on 4 vCPUs (AMD EPYC)."]}}